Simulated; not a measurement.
{"material": "amorphous SiO₂/largely crystalline HfO₂ with an oxide layer of 50% Mg and 50% Sc", "family": "dipole layers between amorphous silica and largely crystalline hafnia", "design": {"dopant": "Sc", "codopant": "Mg", "share": 50}, "added_cations_1e14_per_cm2": {"Mg": 3.63, "Sc": 3.63}, "method": "Learned potentials made this structure. NEP89 quenched the two films, and PET-MAD relaxed them, and then, with every mass set to 25 u, melted the middle of the stack at 5000 K, held it at 3200 K for 4.5 ps, cooled it to 1400 K in 9 ps and then to 100 K, and relaxed it. r²SCAN at 500 eV (PAW, Γ point, dipole correction) then relaxed it for up to 12 steps, towards 0.12 eV/Å. Atoms tagged 0 stayed where the potentials put them, and those tagged 2 moved as one body. The undoped stacks' and crystalline oxides' values were calculated beforehand in the DFT code, with the same PAW files. A threshold shift is the vacuum step of a blank, which is the same stack with a layer of HfO₂, less this stack's.", "check_against_measurements": "This method missed its check: for six elements, differences between mean shifts were 0.32 V off, where 0.25 was allowed and predicting no change gives 0.44. That supports a large change's direction, and not its size. The other quantities are unchecked. Measured with Sc alone, in other stacks: −0.05 V for a whole film of its oxide, with fixed charge taken out (Adachi et al., ECS Transactions 11(4), 157, 2007).", "limits": "There is no silicon channel, gate metal or fixed charge, and the layer was put at the interface by hand. The potentials have no explicit long-range electrostatics. PET-MAD's energies favour large dipoles more than r²SCAN's do, so it probably exaggerates differences between layers. The slab's free faces can set its gap. The melt's height is fixed by an assumed volume for each oxide, which the added thickness mostly repeats.", "note": "This is one small glass. Its step scatters from glass to glass by 0.6 to 1.2 V, depending on the layer, so only the mean of many is a prediction. A state's shares are as the DFT code divides it among the atoms, and another division would give other shares.", "zero_of_the_shifts": "The blank only adds HfO₂ to HfO₂, which should shift nothing, yet its vacuum step lies 0.26 ± 0.05 V from that of the stack with no layer, for an unknown cause. So the zero of these shifts is unsure by about that much, and those from the blank were mostly more negative than the measured ones.", "threshold_shift_of_all_cells_V": {"mean": -0.277, "standard_error": 0.072, "cells": 128, "mean_from_the_stack_with_no_layer": -0.012}, "r2SCAN": {"vacuum_step_hafnia_less_silica_eV": -1.015, "slab_gap_eV": 3.891, "highest_filled_state_shares": {"O": 0.95, "Si": 0.03, "Hf": 0.0, "Mg": 0.01, "Sc": 0.01}, "lowest_empty_state_shares": {"O": 0.25, "Si": 0.01, "Hf": 0.11, "Mg": 0.0, "Sc": 0.62}, "threshold_shift_V": -0.402, "largest_force_left_eV_per_angstrom": 0.115, "dopants": {"Mg": {"effective_coordination_number": 4.14, "oxygen_bond_angstrom": 2.036, "share_of_its_oxygens_on_Si": 0.5, "share_of_its_oxygens_on_Hf": 0.56}, "Sc": {"effective_coordination_number": 4.37, "oxygen_bond_angstrom": 2.056, "share_of_its_oxygens_on_Si": 0.61, "share_of_its_oxygens_on_Hf": 0.5}}, "Si_O_Si_bridges": 41, "oxygens_on_one_Si": 15, "O_O_bonds": 0}, "structure_from_the_learned_potentials": {"cell_angstrom": [10.5, 10.5, 28.0], "elements": "O O O O O O Si O O O O O Si Si O O Si O O Si O O Si Si O O O Si O Si Si O O O O O Si O O O Si O O Si Si Si O Si Si Si Si Si O O Si Si O O O O O Si O O Si O O O O O O O Hf O Hf Hf O Hf Hf Hf O Hf O O O O O O O Hf Hf O Hf Hf O O O O Hf O O O Hf O O O O Hf O O O O O Hf O O O Hf Hf Hf O Hf O O O Hf Hf O O O O O O O O O O Hf Hf O O O Hf O Mg O Mg O O Mg O Sc O Sc O Mg O O O Sc O Sc", "tags": "110111010000111101000011111101010110011010100010111110011111100110000001211121212222122121212111212211212112111221112111122221221122122221211122111111111111111111", "positions_angstrom": [[8.002, 2.613, 11.786], [2.719, 3.611, 11.659], [5.738, 10.232, 6.119], [8.843, 10.044, 13.071], [4.902, 6.392, 15.843], [4.416, 2.605, 9.676], [6.43, 6.566, 7.347], [6.841, 3.914, 13.893], [1.25, 0.537, 7.232], [0.655, 1.933, 5.112], [3.642, 8.702, 6.557], [6.142, 5.999, 8.869], [5.392, 4.313, 13.297], [4.965, 6.534, 9.822], [10.073, 1.142, 8.801], [5.97, 8.399, 13.593], [0.728, 7.141, 7.748], [2.133, 1.677, 9.408], [9.621, 7.134, 5.201], [8.644, 1.46, 8.086], [10.139, 5.967, 7.506], [3.02, 0.403, 5.439], [6.134, 7.178, 12.555], [8.167, 3.16, 13.289], [7.699, 6.747, 12.848], [8.033, 2.581, 9.129], [10.219, 8.256, 11.682], [3.825, 7.57, 15.662], [0.461, 9.756, 5.006], [8.029, 0.356, 14.246], [0.999, 1.764, 8.269], [4.13, 5.257, 10.303], [2.16, 6.698, 7.096], [1.139, 6.232, 11.947], [8.569, 4.894, 10.658], [4.944, 6.432, 6.633], [1.363, 0.512, 5.616], [10.333, 3.028, 10.575], [9.756, 7.84, 14.356], [7.773, 0.113, 7.86], [3.734, 1.179, 9.356], [8.379, 9.39, 5.69], [1.602, 6.825, 19.266], [7.14, 9.61, 6.747], [4.124, 10.233, 6.496], [3.674, 7.267, 7.268], [5.333, 3.558, 11.879], [10.28, 2.947, 6.096], [1.115, 7.576, 11.012], [10.032, 8.974, 13.156], [3.027, 10.016, 11.712], [8.768, 3.265, 10.462], [4.41, 0.749, 15.151], [0.056, 8.493, 7.153], [9.87, 8.713, 5.7], [4.087, 3.727, 10.86], [8.521, 1.914, 14.279], [2.748, 7.505, 16.963], [5.208, 5.925, 13.044], [2.359, 8.592, 11.282], [4.722, 8.942, 15.604], [9.252, 5.818, 6.149], [8.962, 2.128, 6.634], [5.628, 7.427, 11.023], [5.122, 9.88, 14.245], [9.746, 4.379, 5.505], [3.961, 7.389, 8.863], [6.796, 8.162, 7.41], [7.65, 5.815, 6.555], [4.055, 0.388, 7.99], [0.745, 3.134, 7.412], [3.955, 0.074, 10.51], [5.158, 6.648, 21.464], [4.077, 4.064, 14.187], [1.598, 5.604, 17.56], [5.001, 0.608, 17.23], [5.158, 2.764, 22.937], [7.053, 8.234, 18.833], [3.408, 4.06, 22.567], [8.549, 0.389, 17.572], [1.658, 2.764, 22.939], [6.909, 9.311, 22.564], [10.408, 0.281, 21.178], [6.908, 2.81, 20.982], [3.285, 2.028, 17.215], [5.161, 8.016, 22.935], [5.158, 10.456, 22.989], [5.126, 1.692, 19.185], [3.406, 2.809, 20.982], [0.989, 8.389, 15.631], [3.408, 9.31, 22.564], [8.697, 4.117, 19.071], [6.906, 4.06, 22.567], [8.711, 5.553, 17.587], [8.716, 6.857, 19.274], [1.649, 5.044, 15.366], [3.408, 0.282, 21.175], [7.281, 7.136, 17.118], [8.656, 6.646, 21.465], [10.412, 8.06, 20.978], [8.75, 9.405, 18.962], [1.473, 9.455, 19.231], [10.408, 9.308, 22.566], [1.71, 1.694, 19.349], [3.409, 5.532, 21.178], [0.024, 6.946, 17.144], [8.342, 10.163, 15.664], [1.658, 6.646, 21.462], [8.755, 5.584, 15.535], [0.87, 9.546, 13.856], [9.451, 4.194, 13.369], [8.659, 8.015, 22.936], [8.658, 10.457, 22.994], [5.324, 5.663, 17.665], [5.213, 7.143, 19.076], [3.486, 4.691, 17.37], [10.409, 2.808, 20.985], [6.907, 3.0, 18.853], [10.462, 8.223, 18.85], [10.398, 2.95, 18.867], [8.585, 1.628, 19.333], [5.159, 1.397, 21.464], [3.409, 8.059, 20.98], [1.658, 5.206, 22.99], [5.158, 5.206, 22.991], [1.692, 0.296, 17.792], [1.658, 1.396, 21.466], [8.66, 2.765, 22.939], [6.963, 1.74, 17.253], [10.404, 4.313, 17.216], [8.654, 5.206, 22.993], [6.907, 5.532, 21.177], [3.662, 10.028, 18.122], [6.912, 8.061, 20.979], [1.658, 8.014, 22.933], [6.911, 0.284, 21.176], [1.659, 10.455, 22.992], [3.438, 3.138, 18.931], [10.407, 4.06, 22.568], [2.107, 10.018, 15.923], [5.182, 4.231, 19.176], [1.625, 4.163, 19.016], [8.66, 1.397, 21.468], [10.406, 5.532, 21.179], [3.18, 8.322, 19.005], [1.572, 2.316, 14.754], [10.345, 4.212, 15.173], [6.92, 4.533, 17.373], [3.903, 9.877, 13.092], [2.516, 5.627, 13.475], [0.054, 9.446, 17.135], [9.42, 5.792, 12.085], [6.496, 9.827, 17.847], [2.926, 3.41, 15.608], [10.362, 1.48, 17.469], [1.37, 2.33, 11.323], [6.462, 0.281, 13.915], [1.982, 0.669, 12.138], [2.704, 7.432, 14.48], [7.885, 7.17, 14.998], [0.904, 7.343, 9.403], [2.348, 0.612, 14.27]]}, "structure_after_r2SCAN": {"cell_angstrom": [10.5, 10.5, 28.0], "elements": "O O O O O O Si O O O O O Si Si O O Si O O Si O O Si Si O O O Si O Si Si O O O O O Si O O O Si O O Si Si Si O Si Si Si Si Si O O Si Si O O O O O Si O O Si O O O O O O O Hf O Hf Hf O Hf Hf Hf O Hf O O O O O O O Hf Hf O Hf Hf O O O O Hf O O O Hf O O O O Hf O O O O O Hf O O O Hf Hf Hf O Hf O O O Hf Hf O O O O O O O O O O Hf Hf O O O Hf O Mg O Mg O O Mg O Sc O Sc O Mg O O O Sc O Sc", "tags": "110111010000111101000011111101010110011010100010111110011111100110000001211121212222122121212111212211212112111221112111122221221122122221211122111111111111111111", "positions_angstrom": [[8.126, 2.29, 11.719], [2.749, 3.613, 11.758], [5.738, 10.232, 6.119], [8.556, 9.722, 12.899], [4.647, 6.127, 15.698], [4.366, 2.525, 9.698], [6.43, 6.566, 7.347], [6.969, 3.677, 13.753], [1.25, 0.537, 7.232], [0.655, 1.933, 5.112], [3.642, 8.702, 6.557], [6.142, 5.999, 8.869], [5.487, 4.052, 13.262], [4.912, 6.461, 9.791], [10.072, 1.119, 8.783], [5.804, 8.166, 13.612], [0.728, 7.141, 7.748], [2.11, 1.638, 9.421], [9.621, 7.134, 5.201], [8.644, 1.46, 8.086], [10.139, 5.967, 7.506], [3.02, 0.403, 5.439], [5.99, 6.964, 12.548], [8.235, 2.807, 13.235], [7.555, 6.614, 12.797], [8.047, 2.587, 9.113], [10.087, 8.154, 11.495], [3.6, 7.315, 15.522], [0.461, 9.756, 5.006], [7.797, 0.009, 14.113], [0.999, 1.764, 8.269], [4.09, 5.153, 10.214], [2.16, 6.698, 7.096], [0.967, 6.101, 11.91], [8.496, 4.732, 10.859], [4.944, 6.432, 6.633], [1.363, 0.512, 5.616], [10.389, 3.016, 10.496], [9.659, 7.523, 14.072], [7.773, 0.113, 7.86], [3.689, 1.108, 9.365], [8.379, 9.39, 5.69], [1.375, 6.402, 19.039], [7.14, 9.61, 6.747], [4.124, 10.233, 6.496], [3.674, 7.267, 7.268], [5.383, 3.422, 11.786], [10.28, 2.947, 6.096], [0.983, 7.432, 10.962], [9.841, 8.771, 12.977], [2.909, 9.854, 11.608], [8.804, 3.165, 10.475], [4.176, 0.493, 15.027], [0.056, 8.493, 7.153], [9.87, 8.713, 5.7], [4.089, 3.663, 10.858], [8.432, 1.516, 14.229], [2.497, 7.192, 16.779], [5.143, 5.653, 13.04], [2.232, 8.441, 11.218], [4.486, 8.711, 15.529], [9.252, 5.818, 6.149], [8.962, 2.128, 6.634], [5.459, 7.308, 11.062], [4.92, 9.649, 14.159], [9.746, 4.379, 5.505], [3.961, 7.389, 8.863], [6.796, 8.162, 7.41], [7.65, 5.815, 6.555], [4.055, 0.388, 7.99], [0.745, 3.134, 7.412], [3.882, -0.055, 10.464], [4.934, 6.214, 21.24], [4.348, 3.574, 14.255], [1.406, 5.217, 17.297], [4.772, 0.201, 17.102], [4.933, 2.33, 22.714], [6.832, 7.838, 18.666], [3.183, 3.626, 22.344], [8.338, -0.026, 17.398], [1.434, 2.331, 22.716], [6.685, 8.878, 22.341], [10.184, -0.152, 20.955], [6.683, 2.377, 20.759], [3.084, 1.657, 17.063], [4.936, 7.583, 22.711], [4.933, 10.023, 22.766], [4.917, 1.292, 18.983], [3.182, 2.376, 20.759], [0.781, 8.066, 15.429], [3.184, 8.877, 22.341], [8.502, 3.712, 18.774], [6.681, 3.627, 22.343], [8.495, 5.18, 17.241], [8.509, 6.43, 19.022], [1.655, 4.672, 15.153], [3.184, -0.151, 20.952], [6.992, 6.77, 16.963], [8.432, 6.213, 21.241], [10.187, 7.627, 20.755], [8.538, 8.993, 18.769], [1.224, 9.039, 19.044], [10.184, 8.874, 22.342], [1.475, 1.307, 19.144], [3.185, 5.099, 20.954], [-0.154, 6.576, 16.879], [8.038, 9.627, 15.459], [1.433, 6.213, 21.239], [8.435, 5.508, 15.27], [0.613, 9.403, 13.733], [9.546, 3.785, 13.383], [8.434, 7.582, 22.712], [8.433, 10.024, 22.77], [5.164, 5.3, 17.446], [4.996, 6.724, 18.897], [3.323, 4.325, 17.192], [10.185, 2.374, 20.761], [6.718, 2.61, 18.609], [10.235, 7.791, 18.631], [10.189, 2.575, 18.628], [8.367, 1.209, 19.109], [4.935, 0.964, 21.241], [3.185, 7.626, 20.757], [1.433, 4.772, 22.766], [4.933, 4.773, 22.768], [1.464, -0.102, 17.642], [1.434, 0.963, 21.243], [8.435, 2.332, 22.716], [6.761, 1.327, 17.033], [10.213, 3.934, 16.901], [8.43, 4.773, 22.77], [6.682, 5.099, 20.954], [3.427, 9.64, 17.993], [6.687, 7.628, 20.756], [1.433, 7.581, 22.71], [6.686, -0.149, 20.953], [1.435, 10.022, 22.769], [3.248, 2.778, 18.745], [10.183, 3.627, 22.345], [1.909, 9.682, 15.773], [5.018, 3.839, 18.952], [1.407, 3.767, 18.746], [8.436, 0.964, 21.244], [10.181, 5.099, 20.956], [2.927, 7.91, 18.809], [1.474, 2.055, 14.613], [10.592, 3.425, 14.994], [6.721, 4.131, 17.093], [3.74, 9.608, 12.992], [2.362, 5.367, 13.266], [-0.195, 9.077, 16.936], [9.313, 5.594, 12.341], [6.276, 9.444, 17.714], [2.987, 3.045, 15.471], [10.136, 1.108, 17.232], [1.371, 2.297, 11.354], [6.231, 0.083, 13.788], [1.895, 0.534, 12.041], [2.52, 7.202, 14.297], [7.681, 7.181, 14.907], [0.886, 7.243, 9.365], [2.167, 0.308, 14.153]]}, "run_times": ["melt and quench of 2 cells with the learned potential PET-MAD, 64 runs (162 atoms): 2,001 to 4,975 s each on 4 vCPUs (AMD EPYC, Intel Xeon).", "r²SCAN relaxation, 128 runs (162 atoms): 108 to 693 s each on 16 vCPUs (AMD EPYC, Intel Xeon).", "HSE06 single point, 4 runs (162 atoms): 415 to 692 s each on 16 vCPUs (AMD EPYC)."]}